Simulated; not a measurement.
{"formula": "GdCrRuO6", "space_group": "Cc", "property": "band gap", "method": {"name": "HSE06, without phonons or spin–orbit coupling", "program": "dft", "known_error": "In our tests on 44 magnetic insulators of 3d metals, HSE06 missed the measured gap, mostly an edge of absorption, by 0.7 eV on average, and was usually too wide."}, "notes": ["Whether the gap is direct is judged in the zone of the magnetic cell, which is twice as large as the crystal's primitive cell and folds its bands.", "HSE06 with spin–orbit coupling isn't set up here for magnets.", "An atomic sphere holds only a third to three quarters of a 4d or 5d ion's spin.", "The remaining notes are on the crystal's structure and ground state.", "r²SCAN+U can choose the wrong magnetic order, or give one to a crystal that really has none.", "With a U, an order of the d orbitals can distort a crystal far more than it really does."], "caution": "Some of these results are doubtful; see the notes after them.", "values": {"band_gap_eV": 2.18, "gap_type": "indirect", "least_direct_gap_eV": 2.22, "band_gap_with_spin_orbit_eV": null, "sizes_of_the_largest_moments_within_atomic_spheres_μB": {"Gd": 6.87, "Cr": 1.68, "Ru": 1.6, "O": 0.17}}, "structure": {"cell": {"a": 5.027, "b": 8.812, "c": 9.873, "beta": 90.54}, "sites": [["Gd", "4a", 0, 0.0015, 0], ["Cr", "4a", 0.002, 0.3365, 0.7506], ["Ru", "4a", 0.494, 0.1656, 0.752], ["O", "4a", 0.1259, 0.4932, 0.6457], ["O", "4a", 0.1752, 0.1813, 0.6424], ["O", "4a", 0.1757, 0.1799, 0.1484], ["O", "4a", 0.3021, 0.3169, 0.8603], ["O", "4a", 0.3173, 0.3166, 0.3565], ["O", "4a", 0.3604, 0.001, 0.862]], "relaxed_in": "r²SCAN+U (U = 1 eV on Cr)", "starting_structure": "a calculated one from the Open Quantum Materials Database"}, "ground_state": {"method": "r²SCAN+U", "program": "dft", "energy_above_hull_meV_per_atom": 30, "band_gap_eV": 0.65, "magnetic_order": "antiferromagnetic"}, "notes_on_the_results": {"notes": ["HSE06 can hold up moments and open a false gap in a compound of a 4d or 5d metal that is really a metal, as many ruthenates and molybdates are.", "The remaining notes are on the crystal's structure and ground state.", "The crystal's relaxation began in space group P-31c with 18 atoms in the primitive cell, and didn't keep that symmetry.", "The ground state leaves out spin–orbit coupling, which is strong on Ru, and can change or remove the moments, and with them the order and any gap."]}, "run_times": {"this_property": ["HSE06 single point with band energies (36 atoms, 16 k-points, bands at 5 k-points, spin-polarised): 3.1 min on 16 vCPUs (Intel Xeon)."]}}